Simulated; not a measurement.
{"formula": "Tl2SeO4", "space_group": "Pnma", "property": "relaxed structure and ground state", "method": {"name": "vdW-DF2", "program": "VASP 6.6.1", "in_general": "The crystal is relaxed with density functional theory in VASP, a plane-wave PAW code, using vdW-DF2, a nonlocal van der Waals functional, with spin. DFT starts from a learned potential's guess (PET-MAD or PET-OMat) where that lies near the starting structure, and from the starting structure too where the guess goes far. A few collinear magnetic orders are tried wherever a moment survives, and the relaxation keeps the starting symmetry unless such an order lowers it. All this is at 0 K, for perfectly ordered crystals, without zero-point energy, spin–orbit coupling or a Hubbard U. VASP gives the energies, forces and stresses, and our own optimiser moves the atoms and the cell, with the stress corrected for the finite cutoff.", "caveats": ["Spin–orbit coupling, which is left out, may narrow this gap. In our tests on 202 insulators with thallium, pooled over methods from PBE and r²SCAN to hybrids and G₀W₀, it took 0.15 eV off the gap in the median, and up to 1.0."]}, "structure": {"cell": {"a": 8.176, "b": 6.41, "c": 11.09}, "sites": [["Tl", "4c", -0.008, 0.25, 0.2123], ["Tl", "4c", 0.3255, 0.25, 0.9221], ["Se", "4c", 0.2923, 0.25, 0.5848], ["O", "4c", 0.1861, 0.25, 0.4515], ["O", "4c", 0.4967, 0.25, 0.5554], ["O", "8d", 0.2402, 0.0326, 0.6657]], "relaxed_in": "vdW-DF2", "starting_structure": "a measured one from the Crystallography Open Database", "before_relaxation": {"space_group": "Pnma", "cell": {"a": 7.938, "b": 6.084, "c": 10.965}, "sites": [["Tl", "4c", 0.0017, 0.25, 0.2162], ["Tl", "4c", 0.3283, 0.25, 0.9164], ["Se", "4c", 0.2915, 0.25, 0.5784], ["O", "4c", 0.218, 0.25, 0.4399], ["O", "4c", 0.495, 0.25, 0.5768], ["O", "8d", 0.2202, 0.032, 0.6448]]}}, "values": {"volume_Å3_per_atom": 20.76, "density_g_per_cm3": 6.3, "formation_energy_eV_per_atom": -0.936, "band_gap_eV": 2.98, "least_direct_gap_eV": 3.08, "magnetic_order": "none"}, "measured": ["Measured at 30 K: a = 7.938 Å, b = 6.084 Å and c = 10.965 Å (Journal of Solid State Chemistry 177, 1127, 2004; COD 1533173). The relaxed volume is 9.8% larger. In the measured cell, the relaxed fractional coordinates put every atom within 0.29 Å of its measured place."], "notes_on_the_results": {"notes": ["Relaxed Tl₂SeO₄: space group Pnma, 28 atoms in the primitive cell, 20.76 Å³ per atom, 6.30 g/cm³", "Neighbours: Tl1 has 7 O at 2.89 to 3.09 Å [2 more O at 3.65 Å]. Tl2 has 8 O (1 at 2.70 and 7 at 3.22 to 3.30 Å) [2 more O at 3.79 Å]. Se has 4 O (1 at 1.70 and 3 at 1.71 Å) [SeO₄ tetrahedron]. O1 has 1 Se at 1.71 Å and 5 Tl (2 at 3.09, 2 at 3.22 and 1 at 3.26 Å). O2 has 1 Se at 1.70 Å and 2 Tl at 2.70 and 2.97 Å. O3 has 1 Se at 1.71 Å and 2 Tl at 2.89 and 2.95 Å.", "DFT ends in this structure from the starting structure. From a learned potential's guess it ends with 24 of the 28 atoms over 0.15 Å from their places here, by up to 0.78 Å for O, in a cell that is strained by up to 5%. That is 7 meV lower for all 28 atoms together.", "Formation energy: −0.936 eV per atom, from hcp Tl (space group P6_3/mmc), trigonal Se (space group P3_121) and O₂ molecules.", "Magnetism: no moments survive from a start with parallel spins.", "Band gap (vdW-DF2): 2.98 eV, indirect, from the zone-boundary point k = (0, 0.5, 0) to a point near k = (0.33, 0, 0). The least direct gap is 3.08 eV, at a point near k = (0.37, 0.5, 0.5). Spin–orbit coupling, which is left out, may narrow this gap. In our tests on 202 insulators with thallium, pooled over methods from PBE and r²SCAN to hybrids and G₀W₀, it took 0.15 eV off the gap in the median, and up to 1.0. Here k is in the reciprocal axes of the conventional cell."]}, "run_times": {"this_calculation": ["The learned potential PET-MAD, first guess at the structure, which DFT may not use (28 atoms): 12 s on 4 vCPUs (AMD EPYC).", "VASP, vdW-DF2 single point, 2 runs (28 atoms, 12 k-points, spin-polarised, light settings): 2.2 to 3.9 min each on 32 vCPUs.", "The learned potential PET-OMat, finite-difference Hessian to precondition DFT's relaxation, 5 runs (28 atoms): 9 to 17 s each on 4 vCPUs (AMD EPYC), summing to 73 s.", "VASP, vdW-DF2 relaxation, 5 runs (28 atoms): from 6.9 min (36 k-points, 3 steps) to 15 min (12 k-points, 11 steps) on 32 vCPUs (AMD EPYC), summing to 57 min.", "VASP, vdW-DF2 single point with band energies (28 atoms, 18 k-points, bands at 128 k-points): 13 min on 32 vCPUs (AMD EPYC).", "Together these used 40 vCPU-hours."]}}